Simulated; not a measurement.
{"property": "migration barrier of a dopant or an impurity", "host": "Si", "host_structure": "diamond-cubic", "guest": "Co", "defect": "interstitial Co", "charge": 1, "unpaired_electrons": 2, "choice_of_charge": "A rough first look in r²SCAN tried the charges +2, +1 and 0, and set aside +2, for which it had no lowest form that held its carriers. This one was taken as the lowest of the rest over part of the gap. It needn't be the stable one at a given Fermi level.", "definition": "The highest point of the lowest path that was found on which the guest can travel without end in at least one direction, counted from the defect's lowest form (a form is a relaxed local minimum), at a fixed charge and spin. As for diffusion in equilibrium, the path needn't pass through that form, though a guest that starts there has to get out of it first. The guest may take a host atom's site while that atom stays beside it (within 3.3 Å for the lowest form, unless the path has a lower one, and about 4.7 Å on the way, or 0.3 Å more in the larger cell). It leaves out the energy to form the defect, and any trapping at others.", "method": "Plane-wave PAW DFT in our DFT code, on the host's r²SCAN lattice, with the supercell fixed and all atoms free. Forms were relaxed from many starts and joined by climbing-image elastic bands, in r²SCAN at 420 eV, in 64 sites with 2×2×2 k-points. The search then went on from its low forms and hops in 216 sites with one mean-value k-point. In all it took 65 relaxations and 27 bands in r²SCAN. r²SCAN's barrier is from single points on the deciding structures, at 520 eV with 2×2×2 k-points. HSE06's adds to each of those the change from r²SCAN to HSE06 in the 64-site cell, where both relaxed the forms and the bands. HSE06 had no search of its own. The number of unpaired electrons was held, and a path on which it changes could be lower. A charged cell has a uniform background, and no correction, which would nearly cancel in a barrier. There is no zero-point, thermal, spin–orbit or added dispersion term.", "known_errors": "Against measured barriers of interstitials, r²SCAN missed 13 in covalent semiconductors, mostly silicon, by 0.11 eV on average (at worst 0.75 too low); 5 of H, Li and He in TiO₂, SnO₂ and In₂O₃ by 0.42 eV on average (at worst 1.15 too low); and 10 loosely measured ones, most in nitrides, by 0.43 eV on average (at worst 1.15 too low). HSE06 did about as well. None was of a halogen or in HfO₂, ZrO₂ or Al₂O₃, and a measured barrier can include trapping or be along a harder direction. The search can miss a lower form or path. A second one, with other random starts and twice the effort, moved 3 of 97 barriers by over 0.1 eV. VASP, on the same structures, came within 0.02 eV of 18 r²SCAN barriers of closed-shell defects in hosts with a gap, on average, and 0.11 at worst.", "migration_barrier_eV": {"r2SCAN": 0.63, "HSE06": 0.69}, "r2SCAN_barrier_is_for_travel": "in all three dimensions", "directions": {"about": "These are r²SCAN's as relaxed, and those by extent count from form A. Directions and planes are in the conventional cell, and stand for their equivalents, which together may span more dimensions than one path does. All but the lowest had a lighter search, and so are upper bounds.", "r2SCAN_barriers_by_extent_of_travel_eV": {"in all three dimensions": 0.61}}, "path": {"about": "Structures and energies here are r²SCAN's as relaxed, before the final single points, and energies count from form A. A letter stands for all of a form's copies by symmetry, and a hop may be taken either way. Up to five of the lowest forms are listed, with those on the path. Other atoms than those named may lie well off their sites.", "forms": {"A": {"r2SCAN_energy_eV": 0.0, "is": "Co between the sites. Nearest to the guest are 4 Si at 2.41 to 2.42 Å and 6 Si at 2.73 to 2.74 Å."}, "B": {"r2SCAN_energy_eV": 0.46, "is": "Co between the sites. Nearest to the guest are 6 Si at 2.32 to 2.37 Å."}}, "hops": [{"hop": 1, "between": ["A", "B"], "largest_moves": "Co by 1.2 Å", "r2SCAN_energies_along_it_eV": [0.0, 0.22, 0.61, 0.45, 0.51], "is_the_highest": true, "its_moments_or_occupations_change_on_the_way": true}], "a_sequence_of_hops_that_repeats": [1, 1], "at_the_highest_saddle": "Nearest to the guest are 6 Si at 2.29 to 2.53 Å."}, "r2SCAN_as_relaxed_by_sites_in_the_supercell_eV": {"64": 0.63, "216": 0.61, "64, for the larger cell's form and saddle": 0.63}, "structures": {"about": "The cells are the host's r²SCAN ones. The atoms are those within 4.5 Å of the guest, in Å from it, as r²SCAN relaxed them. The saddle needn't lie beside the lowest form.", "space_group": "Fd-3m (227)", "conventional_cell_ang": [[5.444, 0.0, 0.0], [0.0, 5.444, 0.0], [0.0, 0.0, 5.444]], "supercell_ang": [[0.0, -16.332, 0.0], [-16.332, 0.0, 0.0], [0.0, 0.0, -16.332]], "lowest_form": ["Co 0.00 0.00 0.00", "Si -1.39 1.39 -1.39", "Si 1.40 -1.40 -1.39", "Si -1.39 -1.40 1.40", "Si 1.40 1.39 1.40", "Si -2.73 0.00 0.01", "Si 0.01 0.00 -2.73", "Si 0.01 2.73 0.01", "Si 0.01 -2.74 0.01", "Si 0.01 -0.01 2.74", "Si 2.74 0.00 0.01"], "highest_saddle": ["Co 0.00 0.00 0.00", "Si 1.02 1.84 -0.90", "Si -0.41 0.34 -2.26", "Si -1.90 -1.08 -0.86", "Si 0.93 -1.04 1.90", "Si 2.34 0.38 0.46", "Si -0.47 -2.44 0.49", "Si -1.79 1.67 1.83", "Si -0.43 3.08 0.48", "Si -3.21 0.33 0.50", "Si -0.44 0.34 3.24", "Si 0.93 -1.03 -3.61", "Si 3.66 -1.03 -0.89", "Si 0.93 -3.75 -0.89", "Si 2.29 -2.38 -2.24", "Si -1.80 1.71 -3.59", "Si 3.65 1.71 1.87"]}, "warnings_in_any_run_including_those_set_aside": {"cutoff_below_recommended": "The cutoff of 420 eV is below the recommended 500 eV.", "changed_orbitals": "An atom's p, d or f electrons moved to other orbitals or atoms between two SCF runs.", "neb_electronic_states": "The barrier may be based on energies from two different electronic states.", "neb_end_point": "The last end point has a residual force of 0.083 eV/Å, so the barrier from this end point is underestimated."}, "run_times": ["a first look at one charge, with several r²SCAN relaxations side by side, in our DFT code (65 atoms): 563 s on 16 vCPUs (AMD EPYC).", "a stretch of the search, which is many r²SCAN relaxations and elastic bands, in our DFT code, 4 runs (65 to 217 atoms): 4,160 to 7,978 s each on 16 vCPUs (AMD EPYC).", "r²SCAN single point, in our DFT code, 4 runs (65 atoms): 16 to 45 s each on 16 vCPUs (AMD EPYC).", "r²SCAN single point, at the higher cutoff and on the finer mesh, in our DFT code, 2 runs (217 atoms): 331 to 520 s each on 16 vCPUs (AMD EPYC).", "relaxations in r²SCAN and then in HSE06, in our DFT code (65 atoms): 267 s on 16 vCPUs (AMD EPYC).", "elastic bands in r²SCAN and then in HSE06, with their ends' relaxations, in our DFT code (65 atoms): 1,405 s on 16 vCPUs (AMD EPYC).", "elastic bands in r²SCAN and then in HSE06, with their ends' relaxations, in our DFT code (65 atoms): 1,648 s on 32 vCPUs (AMD EPYC).", "HSE06 single point, in our DFT code (65 atoms): 344 s on 16 vCPUs (AMD EPYC)."]}